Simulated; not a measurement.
{"formula": "MgPd5Au6", "space_group": "Cmmm", "property": "plasma frequency and Fermi velocity", "method": {"name": "r²SCAN", "program": "The DFT code and BoltzTraP2 26.3.1", "known_error": "In our tests on 28 metals, its plasma frequencies missed the measured ones by 13% in the median and were mostly too high, most of all in the magnets Fe and FeSn, at 1.7 and 2.6 times the measured."}, "notes": ["BoltzTraP2 interpolated the bands from 3292 irreducible k-points. The sums over the Fermi surface are at 300 K, without spin–orbit coupling. The plasma frequency is Drude's, unscreened. All electrons are taken to have one mean free path λ, which isn't calculated. Correlations that make electrons heavier are left out."], "structure": {"cell": {"a": 4.066, "b": 12.125, "c": 7.909}, "sites": [["Mg", "2a", 0, 0, 0], ["Pd", "2d", 0, 0, 0.5], ["Pd", "4i", 0, 0.3359, 0], ["Pd", "4j", 0, 0.3341, 0.5], ["Au", "4l", 0, 0.5, 0.2508], ["Au", "8n", 0, 0.167, 0.2501]], "relaxed_in": "r²SCAN", "starting_structure": "a calculated one from the Alexandria database"}, "values": {"plasma_frequency_eV": 5.56, "rms_fermi_velocity_1e5_m_per_s": 7.11, "resistivity_times_mean_free_path_1e-16_ohm_m2": 12.5, "lowest_plasma_frequency_eV": 4.81, "highest_plasma_frequency_eV": 5.92, "resistivity_times_mean_free_path_along_best_axis_1e-16_ohm_m2": 10.9, "resistivity_times_mean_free_path_along_worst_axis_1e-16_ohm_m2": 16.8}, "ground_state": {"method": "r²SCAN", "program": "dft", "energy_above_hull_meV_per_atom": 3, "magnetic_order": "none"}, "notes_on_the_results": {"notes": ["The plasma frequency is 5.92 eV along a, 5.87 along b and 4.81 along c, with a root mean square of 5.56. On their own k-mesh, these sums have 0.38 states per eV and atom at the Fermi level.", "The resistivity times λ is 10.9 × 10⁻¹⁶ Ω m² along b, 11.3 along a and 16.8 along c, with a harmonic mean of 12.5."]}, "run_times": {"this_property": ["r²SCAN single point with band energies, 13 runs (12 atoms, 240 k-points): from 11 s (bands at 201 k-points) to 35 s (bands at 823 k-points) on 16 vCPUs (AMD EPYC), summing to 5.5 min.", "BoltzTraP2, band interpolation and Boltzmann transport, 4 runs (12 atoms, 8 bands): from 10 s (81 irreducible k-points) to 17 s (1,224 irreducible k-points) on 4 vCPUs (Intel Xeon), summing to 53 s.", "BoltzTraP2, band interpolation and Boltzmann transport (12 atoms, 8 bands, 3,292 irreducible k-points): 42 s on 32 vCPUs (Intel Xeon).", "Together these used 1.9 vCPU-hours."]}}